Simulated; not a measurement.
{"formula": "Mg2Ag6In", "space_group": "P4_2/mnm", "property": "relaxed structure and formation energy", "method": {"name": "r²SCAN", "program": "dft", "known_error": "On alloys and other crystals with few anions or none in our tests, it missed measured formation enthalpies by 0.05 eV per atom and volumes by 1.5% on average. Its competing phases and elements may have used any of our builds. Put on one zero, their energies agreed within 0.13 meV per atom in nine of ten, but about one magnetic run in fifty ended in another state."}, "notes": ["A learned potential took the relaxation's first steps, and DFT finished it. No distortion of lower symmetry was looked for, except any that an order of spins or orbitals brings, so the crystal may be unstable against one.", "The hull is built from a list of measured and predicted phases of these elements, in the same method. Most of those were relaxed by a learned potential and then loosely by DFT, which in a few left the potential's cell as it was.", "In our tests the cohesive energies of 22 transition metals missed by 0.4 eV per atom on average, and a compound carries its elements' errors in proportion.", "The states at the Fermi level are averaged over about 0.1 eV.", "A label such as Ag1 counts that element's sites, in the structure's order.", "The formation energy is relative to hcp Mg, fcc Ag and tetragonal In.", "Our list of phases has no other structure of this formula, so none was compared."], "structure": {"cell": {"a": 8.719, "c": 4.265}, "sites": [["Mg", "4f", 0.3171, 0.3171, 0], ["Ag", "4g", 0.3428, 0.6572, 0], ["Ag", "8i", 0.011, 0.664, 0], ["In", "2a", 0, 0, 0]], "relaxed_in": "r²SCAN", "before_relaxation": {"source": "a calculated one from the Alexandria database", "space_group": "P4_2/mnm", "cell": {"a": 8.772, "c": 4.345}, "sites": [["Mg", "4f", 0.3162, 0.3162, 0], ["Ag", "4g", 0.3453, 0.6547, 0], ["Ag", "8i", 0.0122, 0.6645, 0], ["In", "2a", 0, 0, 0]]}}, "values": {"formation_energy_eV_per_atom": -0.123, "energy_above_hull_meV_per_atom": 8, "cohesive_energy_eV_per_atom": 2.68, "band_gap_eV": 0.0, "states_at_fermi_level_per_eV_per_atom": 0.28, "unenhanced_sommerfeld_coefficient_mJ_per_K2_per_mol_of_atoms": 0.67, "density_g_per_cm3": 8.3, "volume_Å3_per_atom": 18.01, "magnetic_order": "none", "dimensions_of_bonding": 3, "is_polar": false, "nearest_neighbours_Å": {"Mg–Ag": 2.86, "Ag–In": 2.88}, "neighbours": {"Mg": "10 Ag at 2.86 to 2.97 Å and 2 In at 3.10 Å [cuboctahedron]", "Ag1": "2 In at 2.88 Å, 6 Ag (2 at 2.89 and 4 at 3.02 Å) and 4 Mg (2 at 2.90 and 2 at 2.97 Å) [cuboctahedron]", "Ag2": "3 Mg (1 at 2.86 and 2 at 2.93 Å), 8 Ag at 2.87 to 3.02 Å and 1 In at 2.93 Å [cuboctahedron]", "In": "8 Ag (4 at 2.88 and 4 at 2.93 Å) and 4 Mg at 3.10 Å [cuboctahedron]"}, "lowest_mixture_of_other_formulas": [{"formula": "Mg3Ag7In2", "space_group": "I4/mmm", "share_of_atoms": 0.5, "formation_energy_eV_per_atom": -0.15, "structure_is_from": "Alexandria"}, {"formula": "MgAg3", "space_group": "Cmcm", "share_of_atoms": 0.389, "formation_energy_eV_per_atom": -0.13, "structure_is_by_analogy": true}, {"formula": "Ag3In", "space_group": "Pmmn", "share_of_atoms": 0.111, "formation_energy_eV_per_atom": -0.054, "structure_is_by_analogy": true}], "energy_above_that_mixture_meV_per_atom": 8}, "notes_on_the_results": {"notes": ["The relaxed crystal is itself among the listed phases, one from Alexandria.", "No lower state came from starting with parallel spins."]}, "run_times": {"relaxation_and_ground_state": ["The learned potential PET-MAD, first guess at the structure, which DFT may not use (18 atoms): 13 s on 4 vCPUs (AMD EPYC).", "r²SCAN single point, 5 runs (18 atoms): from 17 s (32 k-points, spin-polarised) to 56 s (108 k-points, light settings) on 4 vCPUs, summing to 2.9 min.", "r²SCAN relaxation (18 atoms, 108 k-points, 8 steps): 75 s on 4 vCPUs (Intel Xeon 6975P-C).", "r²SCAN relaxation (18 atoms, 256 k-points, 10 steps): 5 s on one H100 GPU.", "r²SCAN single point with band energies (18 atoms, 160 k-points, bands at 93 k-points): 49 s on 4 vCPUs (Intel Xeon Platinum 8488C).", "Together these used 21 vCPU-minutes and 5 s of an H100."]}}